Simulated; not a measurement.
{"formula": "TaMnRh6", "space_group": "P4/mmm", "property": "magnetic moments under pressure", "method": {"name": "r²SCAN, from cells of slightly less and more volume with the shape and atoms relaxed, at 0 K", "program": "dft", "known_error": "In our tests of r²SCAN on three strongly magnetic metals, the net moment's fall with pressure was within 12% of the measured one in two of them, but three times too small in YFe₂, and in 29 crystals whose d ln m/d ln V was 1 or more, another meta-GGA found no magnetic order in half, and typically differed by a factor of two in the rest."}, "notes": ["The values leave out spin–orbit coupling.", "The remaining notes are on the crystal's structure and ground state.", "r²SCAN can give a metal moments that are too large, or that the real one lacks, and can choose the wrong order."], "structure": {"cell": {"a": 5.436, "c": 3.825}, "sites": [["Ta", "1a", 0, 0, 0], ["Mn", "1c", 0.5, 0.5, 0], ["Rh", "2f", 0, 0.5, 0], ["Rh", "4k", 0.251, 0.251, 0.5]], "relaxed_in": "r²SCAN", "starting_structure": "a calculated one from the Alexandria database"}, "values": {"log_moment_slope_with_log_volume": 0.67, "hydrostatic_bulk_modulus_GPa": 248}, "ground_state": {"method": "r²SCAN", "program": "dft", "energy_above_hull_meV_per_atom": 7, "magnetic_order": "antiferromagnetic"}, "notes_on_the_results": {"notes": ["With 2% less and more volume (steps of 0.02 in ln V), and the shape and atoms relaxed, in the same magnetic order, the pressure changes by +5.22 and −4.72 GPa, which is a bulk modulus of 248 GPa. Each 1% of volume changes a by 0.34% and c by 0.32%.", "The integral of the spin density's size, which is 0.59 μB per atom, changes by −1.36% when squeezed and by +1.32% when stretched, so d ln m/d ln V is 0.67."]}, "run_times": {"this_property": ["r²SCAN relaxation in a fixed cell, 8 runs (16 atoms, 420 k-points, spin-polarised): from 26 s (2 steps) to 1.8 min (3 steps) on 16 vCPUs, summing to 11 min."]}}